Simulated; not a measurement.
{"formula": "MgHfPt", "space_group": "P4/nmm", "property": "relaxed structure and formation energy", "method": {"name": "r²SCAN", "program": "dft", "known_error": "On alloys and other crystals with few anions or none in our tests, it missed measured formation enthalpies by 0.05 eV per atom and volumes by 1.5% on average. Its competing phases and elements may have used any of our builds. Put on one zero, their energies agreed within 0.13 meV per atom in nine of ten, but about one magnetic run in fifty ended in another state."}, "notes": ["A learned potential took the relaxation's first steps, and DFT finished it. No distortion of lower symmetry was looked for, except any that an order of spins or orbitals brings, so the crystal may be unstable against one.", "The values with spin–orbit coupling rest on a further run, with no atom moved. All the others leave it out.", "The hull is built from a list of measured and predicted phases of these elements, in the same method. Most of those were relaxed by a learned potential and then loosely by DFT, which in a few left the potential's cell as it was.", "In our tests the cohesive energies of 22 transition metals missed by 0.4 eV per atom on average, and a compound carries its elements' errors in proportion.", "The states at the Fermi level are averaged over about 0.1 eV.", "The formation energy is relative to hcp Mg, hcp Hf and fcc Pt."], "values": {"formation_energy_eV_per_atom": -0.789, "energy_above_hull_meV_per_atom": 66, "cohesive_energy_eV_per_atom": 5.37, "band_gap_eV": 0.0, "states_at_fermi_level_per_eV_per_atom": 0.57, "unenhanced_sommerfeld_coefficient_mJ_per_K2_per_mol_of_atoms": 1.35, "density_g_per_cm3": 11.69, "volume_Å3_per_atom": 18.84, "magnetic_order": "none", "formation_energy_with_spin_orbit_eV_per_atom": -0.789, "band_gap_with_spin_orbit_eV": 0.0, "states_at_fermi_level_with_spin_orbit_per_eV_per_atom": 0.56, "dimensions_of_bonding": 3, "is_polar": false, "nearest_neighbours_Å": {"Hf–Pt": 2.68, "Mg–Mg": 2.76}, "neighbours": {"Mg": "4 Mg at 2.76 Å, 4 Pt at 2.85 Å and 4 Hf at 3.29 Å [cuboctahedron]", "Hf": "5 Pt (1 at 2.68 and 4 at 2.82 Å), 4 Mg at 3.29 Å and 4 Hf at 3.47 Å", "Pt": "5 Hf (1 at 2.68 and 4 at 2.82 Å) and 4 Mg at 2.85 Å"}, "shortest_distances_of_other_pairs_Å": {"Pt–Pt": 3.91}, "lowest_mixture_of_other_formulas": [{"formula": "Mg2Hf3Pt3", "space_group": "P6_3/mcm", "share_of_atoms": 0.889, "formation_energy_eV_per_atom": -0.954, "structure_is_by_analogy": true}, {"formula": "Mg", "share_of_atoms": 0.111}], "energy_above_that_mixture_meV_per_atom": 59}, "structure": {"origin_choice": 2, "cell": {"a": 3.906, "c": 7.406}, "sites": [["Mg", "2a", 0.75, 0.25, 0], ["Hf", "2c", 0.25, 0.25, 0.358], ["Pt", "2c", 0.25, 0.25, 0.7198]], "relaxed_in": "r²SCAN", "before_relaxation": {"source": "a calculated one from the Alexandria database", "space_group": "P4/nmm", "origin_choice": 2, "cell": {"a": 3.929, "c": 7.416}, "sites": [["Mg", "2a", 0.75, 0.25, 0], ["Hf", "2c", 0.25, 0.25, 0.3585], ["Pt", "2c", 0.25, 0.25, 0.7196]]}}, "notes_on_the_results": {"notes": ["The crystal lies 66 meV per atom above another structure of this formula, one built by analogy with a form of CaPtGa, in space group Pnma. That structure has a formation energy of −0.855 eV per atom and 18.8 Å³ per atom, and is listed with 12 atoms in its primitive cell. On its own mesh of k-points, that structure's gap is zero in r²SCAN.", "No lower state came from starting with parallel or opposed spins."]}, "run_times": {"relaxation_and_ground_state": ["The learned potential PET-MAD, first guess at the structure, which DFT may not use (6 atoms): 11 s on 4 vCPUs (Intel Xeon).", "r²SCAN single point, 12 runs: from 11 s (6 atoms, 294 k-points, light settings) to 57 s (12 atoms, 196 k-points, spin-polarised, light settings) on 4 vCPUs (Intel Xeon), summing to 5.5 min.", "r²SCAN single point (12 atoms, 150 k-points, spin-polarised, light settings): 10 s on 16 vCPUs (AMD EPYC).", "r²SCAN relaxation (6 atoms, 384 k-points, 6 steps): 42 s on 4 vCPUs (Intel Xeon).", "r²SCAN single point with band energies (6 atoms, 384 k-points, bands at 175 k-points): 25 s on 4 vCPUs (Intel Xeon).", "r²SCAN single point with density of states (6 atoms, 216 k-points, 1,728-point k-mesh for the density of states): 27 s on 4 vCPUs (Intel Xeon).", "r²SCAN+SOC single point with density of states (6 atoms, 216 k-points, 1,728-point k-mesh for the density of states): 11 s on 16 vCPUs (AMD EPYC).", "Together these used 35 vCPU-minutes."]}}